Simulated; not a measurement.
{"formula": "KCN7", "space_group": "P2_1/c", "property": "orbital make-up of the electronic states", "method": {"name": "r²SCAN, with Löwdin's projections of the states", "program": "our DFT code", "known_error": "In our tests on 61 crystals, our DFT code and VASP agreed within 0.05 eV on a centre and 1 point on a share nine times in ten, but another choice of orbitals often changes a share by 10 to 60% of itself, and typically moves a centre by 0.1 eV, or by 0.3 for an early metal's d and 0.7 for a metal's p."}, "notes": ["Our DFT code projects the states on free atoms' orbitals, made orthogonal by Löwdin's method, and our own script averages over energy, so counts and shares are approximate.", "A shell's centre is the mean energy of the middle 80% of its filled states, over all its element's atoms, and its marks are the means around their 10% and 90% points. Its count includes its share of the bonds, so a formally empty shell has one too.", "Energies are from the valence-band top, and states are counted down to −12 eV, or −17 for K 3p. A shell may have gaps between its marks, so its centre is a mean and needn't be a level. Weight in a distant band can pull a mark far out, and the centre too.", "The shares of the highest filled and the lowest empty state are means over any states that are degenerate with them. Those within 0.3 eV can differ, since a flatter band nearby can outweigh that state.", "The rest of the states lies in shells that aren't named, such as most elements' outer s, or in no orbital, as between the atoms. Most metals' empty p shells aren't projected on, so their neighbours' counts and shares take in part of that weight.", "The remaining notes are on the crystal's structure and ground state.", "The gap in r²SCAN is typically 20 to 30% too narrow, by our tests."], "caution": "Some of these results are doubtful; see the notes after them.", "values": {"filled_shells": {"K 3p": {"electrons_per_atom": 6.0, "centre_eV": -11.54, "lower_mark_eV": -11.6, "upper_mark_eV": -11.5}, "C 2p": {"electrons_per_atom": 2.0, "centre_eV": -5.66, "lower_mark_eV": -10.2, "upper_mark_eV": -0.4}, "N 2p": {"electrons_per_atom": 3.1, "centre_eV": -3.97, "lower_mark_eV": -8.5, "upper_mark_eV": -0.7}}, "shares_within_0.3_eV_of_the_valence_band_top_percent": {"N 2p": 87, "C 2p": 12, "the rest": 1}, "shares_within_0.3_eV_of_the_conduction_band_bottom_percent": {"N 2p": 89, "C 2p": 1, "the rest": 9}, "shares_of_the_highest_filled_state_percent": {"N 2p": 88, "C 2p": 11, "the rest": 1}, "shares_of_the_lowest_empty_state_percent": {"N 2p": 90, "C 2p": 1, "the rest": 9}}, "structure": {"cell": {"a": 9.837, "b": 6.322, "c": 8.561, "beta": 95.66}, "sites": [["K", "4e", 0.1701, 0.233, 0.0749], ["C", "4e", 0.2828, 0.6874, 0.2598], ["N", "4e", 0.1141, 0.7239, 0.3905], ["N", "4e", 0.1613, 0.5875, 0.8616], ["N", "4e", 0.1896, 0.5756, 0.3271], ["N", "4e", 0.2696, 0.6046, 0.7779], ["N", "4e", 0.3795, 0.584, 0.1795], ["N", "4e", 0.4603, 0.2331, 0.956], ["N", "4e", 0.4595, 0.6926, 0.112]], "relaxed_in": "r²SCAN", "starting_structure": "a measured one from the Crystallography Open Database"}, "ground_state": {"method": "r²SCAN", "program": "our DFT code", "energy_above_hull_meV_per_atom": 384, "magnetic_order": "none"}, "notes_on_the_results": {"notes": ["What a shell has below the lowest energy that is counted, as in the 2s bands of N, O and F, is left out, so its count can be short. That limit may run through a band here, so the marks and centres of C 2p may depend on it.", "The highest energy at which K 3p holds most of the states is −11.45 eV, and the next band begins 1.15 eV above that."]}, "run_times": {"this_property": ["Our DFT code, r²SCAN single point with density of states (36 atoms, 36 k-points, 378-point k-mesh for the density of states): 54 s on 16 vCPUs (AMD EPYC)."]}}